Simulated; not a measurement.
{"reaction": "BH3 + H2S → BH2(SH) + H2", "what": "Exchange of H in borane with H2S, in the gas", "ligands": {"SH": "sulfanyl"}, "about": "Each species is calculated as one uncharged molecule in vacuum, in its lowest form found, whatever its form in a real solid, liquid or vapour. Molecules are chosen to fill series, and some have never been made.", "series": ["Exchange of H in MH3 with H2S, in the gas", "Exchange of X in BX3 with H2S, in the gas", "Exchange of H in BH3 with a co-reactant, in the gas"], "method": {"program": "The DFT code, in Gaussian basis sets, with all electrons and scalar relativity (X2C).", "structures": "Shapes, conformers and spins were searched with the learned potential OrbMol-v2. The lowest few of each spin were then relaxed in PBE0-D3(BJ), which also gave the harmonic vibrations. That used x2c-TZVPPall on C and H, and the energies' basis on other atoms.", "energies": "Single points on those structures, each with a search for lower electronic states, in x2c-TZVPPall (quadruple zeta from K on) with added diffuse functions, and with no counterpoise correction. Open shells are unrestricted, and so is a singlet where that lowers it. Each species has the spin that is lowest in ωB97M-V, which is the main method. ωB97M(2) is a double hybrid.", "CCSD(T)": "On restricted Hartree–Fock orbitals, in x2c-TZVPPall, plus MP2's change on going to x2c-QZVPPall with added diffuse functions. Hf to Hg instead have cc-pwCVTZ-PP and cc-pwCVQZ-PP, with core potentials. The valence is correlated, with any shells just under it, and the rest is frozen. It isn't extrapolated to a complete basis.", "thermal_terms": "An ideal gas at 1 bar, of rigid rotors with PBE0-D3(BJ)'s unscaled harmonic vibrations. The entropy of modes under about 100 cm⁻¹ is damped by Grimme's formula. Only one conformer counts, so entropies and free energies of floppy molecules are rough. All the methods share these terms, and the spin–orbit shift.", "charges_and_bond_orders": "Intrinsic charges and spin populations come from the DFT code's own form of intrinsic atomic orbitals, and bond orders are Wiberg–Mayer indices in similar orbitals.", "spin_orbit_coupling": "Only degenerate radicals' first-order lowering is counted, from their PBE0 orbitals, or for a free atom from the DFT code's built-in PBE atom."}, "check_against_measurements": "This reaction counts as unchecked, as the check had too few cases like it. On 30 measured exchange enthalpies (nearly all the mean, per ligand, of replacing all of a centre's halides, methyls or hydrides with HF or water), ωB97M-V is off by a mean of 5 kJ/mol (11%), and passes the marks that were set beforehand.", "check_of_the_search": "Of 139 random reactions that were searched again, with 2.5 times the effort and other random starts, 0 of 263 species and 2 of 32 saddles came out over 4 kJ/mol lower. The largest fall in a barrier was 41 kJ/mol (13%). The reaction enthalpies moved by a mean of 0.1 kJ/mol (0.04%). That leaves out 1 whose repeat hadn't ended.", "products_less_reactants": {"enthalpy_at_298_K_kJ_per_mol": {"ωB97M-V": -86.9, "PBE0-D3(BJ)": -93.8, "r²SCAN-D4": -99.1, "ωB97M(2)": -88.1, "CCSD(T)": -87.5}, "agreement": "The 5 values agree on its sign. They span 12 kJ/mol, or 14% of ωB97M-V's.", "its_parts_kJ_per_mol": {"ωB97M-V electronic energy": -83.9, "spin–orbit shift": 0.0, "PBE0-D3(BJ) zero-point energy": -2.7, "heating to 298 K": -0.3}, "PBE0-D3(BJ)_entropy_at_298_K_J_per_mol_K": -18, "ωB97M-V_Gibbs_energy_at_1_bar_kJ_per_mol": {"298 K": -81, "500 K": -78, "700 K": -76}, "D3(BJ)_dispersion's_part_of_PBE0's_value_kJ_per_mol": -2.1}, "barrier": {"path": "One step, in the reactant's spin, in which one molecule of the co-reactant binds to the centre, and passes a hydrogen to the leaving ligand's donor atom. No other mechanism was searched, and one may be faster. Any complex of the two reactants isn't calculated here. Where a Lewis acid meets a base such as NH3 or H2O, the barrier from their complex can be higher by 100 kJ/mol or more.", "search": "It's the lowest found in 16 tries with the learned potential OrbMol-v2, refined in PBE0-D3(BJ). It was followed downhill to both sides in PBE0-D3(BJ) too.", "check_against_measurements": "This kind of step is unchecked, as the check had no such case. A check on 9 measured activation energies (of β-hydride elimination from alkyls of B, Al and Ga, and of the decay of SiH4, Si2H6 and GeH4) missed its marks, as only 5 gave a saddle in PBE0. With ωB97M-V added for such saddles, 9 of the same cases give one, and ωB97M-V is off by a mean of 10 kJ/mol (6.3%), and most on Si2H6, whose saddle lies under its products. Its changes between like molecules are 83% off, and too few are clear for a verdict.", "from_the_separate_reactants_to_the_saddle_without_tunnelling": {"enthalpy_at_298_K_kJ_per_mol": {"ωB97M-V": 15.3, "PBE0-D3(BJ)": -14.4, "r²SCAN-D4": -15.1, "ωB97M(2)": 18.9, "CCSD(T)": 22.3}, "agreement": "The 5 values disagree on its sign. They span 37 kJ/mol, or 245% of ωB97M-V's.", "its_parts_kJ_per_mol": {"ωB97M-V electronic energy": 12.2, "spin–orbit shift": 0.0, "PBE0-D3(BJ) zero-point energy": 10.9, "heating to 298 K": -7.8}, "PBE0-D3(BJ)_entropy_at_298_K_J_per_mol_K": -132, "ωB97M-V_Gibbs_energy_at_1_bar_kJ_per_mol": {"298 K": 54, "500 K": 82, "700 K": 108}, "D3(BJ)_dispersion's_part_of_PBE0's_value_kJ_per_mol": -5.1}, "saddle_in_PBE0-D3(BJ)": {"imaginary_wavenumber_cm⁻¹": 728, "breaking": [{"bond": "S–H", "length_Å": 1.566, "order": 0.44}, {"bond": "B–H", "length_Å": 1.264, "order": 0.71}], "forming": [{"bond": "H–H", "length_Å": 1.174, "order": 0.14}, {"bond": "B–S", "length_Å": 2.049, "order": 0.75}], "moving_hydrogen's_intrinsic_charge_e": 0.25, "centre's_intrinsic_charge_e": -0.46, "atoms_Å": "B 0.000 0.000 0.000; H 0.604 -0.634 -0.810; H 0.598 1.107 0.128; H -0.295 -0.412 1.076; S -1.698 0.556 -1.002; H -0.416 1.260 -0.445; H -2.400 0.979 0.061"}}, "rates": {"method": "Transition-state theory for this one path, with no tunnelling or recrossing, for a free precursor molecule in 100 Pa of the co-reactant. It's capped where the step or its reverse would outrun the collisions of hard spheres 5 Å across. Where the two bind by over about 90 kJ/mol, most of the precursor can be held as their complex, and reacts more slowly than this. It's the forward rate alone, in the high-pressure limit, so a small molecule at a reactor's pressure can be far slower, and a surface far faster. The rates aren't checked against measurements, and an error of 10 kJ/mol changes one 8-fold at 300 °C. The methods share their entropies, whose error can be tenfold too, and isn't in the spread.", "200 °C": {"log10_of_the_rate_per_s": {"ωB97M-V": 1.4, "PBE0-D3(BJ)": 4.7, "r²SCAN-D4": 4.7, "ωB97M(2)": 1.0, "CCSD(T)": 0.6}, "spread_across_methods_in_powers_of_ten": 4.1, "in_ωB97M-V": {"set_by": "the saddle", "ΔH_kJ_per_mol": 14, "log10_of_the_prefactor_of_exp(−ΔH/RT)_per_s": 2.9}}, "300 °C": {"log10_of_the_rate_per_s": {"ωB97M-V": 1.7, "PBE0-D3(BJ)": 4.5, "r²SCAN-D4": 4.5, "ωB97M(2)": 1.4, "CCSD(T)": 1.1}, "spread_across_methods_in_powers_of_ten": 3.4, "in_ωB97M-V": {"set_by": "the saddle", "ΔH_kJ_per_mol": 14, "log10_of_the_prefactor_of_exp(−ΔH/RT)_per_s": 3.0}}, "400 °C": {"log10_of_the_rate_per_s": {"ωB97M-V": 2.0, "PBE0-D3(BJ)": 4.3, "r²SCAN-D4": 4.4, "ωB97M(2)": 1.7, "CCSD(T)": 1.5}, "spread_across_methods_in_powers_of_ten": 2.9, "in_ωB97M-V": {"set_by": "the saddle", "ΔH_kJ_per_mol": 14, "log10_of_the_prefactor_of_exp(−ΔH/RT)_per_s": 3.1}}}, "species": [{"species": "BH3", "name": "borane", "formula": "H3B", "spin": "singlet", "starts_relaxed": {"by the learned potential": 16, "by DFT, until clearly higher": 3}, "in_PBE0-D3(BJ)": {"bonds_to_the_centre": [{"ligand": "H", "count": 3, "distances_Å": {"B–H": 1.193}, "bond_order": 1.0, "relaxed_force_constant_N_per_m": 381, "ligand's_intrinsic_charge_e": 0.03}], "angles_degrees": {"H–B–H": [120]}, "centre's_charge_e": {"intrinsic": -0.08, "Bader": 1.89}, "dipole_moment_D": 0.0, "highest_filled_level_eV": -9.92, "orbital_gap_eV": 7.94, "zero_point_energy_kJ_per_mol": 68.6, "entropy_at_298_K_J_per_mol_K": 188, "strongest_harmonic_infrared_bands_[cm⁻¹,km/mol]": [[1148, 78], [1192, 23], [2695, 246]], "atoms_Å": "B 0.000 0.000 0.000; H 0.316 -0.720 -0.897; H -0.012 1.182 -0.160; H -0.305 -0.462 1.056"}}, {"species": "H2S", "name": "hydrogen sulfide", "formula": "H2S", "smiles": "S", "spin": "singlet"}, {"species": "BH2(SH)", "name": "(sulfanyl)borane", "formula": "H3BS", "spin": "singlet", "starts_relaxed": {"by the learned potential": 24, "by DFT, until clearly higher": 3}, "in_PBE0-D3(BJ)": {"bonds_to_the_centre": [{"ligand": "H", "count": 2, "distances_Å": {"B–H": 1.191}, "bond_order": 0.98, "relaxed_force_constant_N_per_m": 384, "ligand's_intrinsic_charge_e": 0.04}, {"ligand": "SH", "count": 1, "distances_Å": {"B–S": 1.765}, "bond_order": 1.53, "relaxed_force_constant_N_per_m": 363, "ligand's_intrinsic_charge_e": 0.12}], "angles_degrees": {"H–B–H": [123], "H–B–S": [116, 121]}, "centre's_charge_e": {"intrinsic": -0.19, "Bader": 1.84}, "dipole_moment_D": 0.86, "highest_filled_level_eV": -8.48, "orbital_gap_eV": 7.12, "zero_point_energy_kJ_per_mol": 79.4, "entropy_at_298_K_J_per_mol_K": 245, "strongest_harmonic_infrared_bands_[cm⁻¹,km/mol]": [[828, 24], [943, 12], [1197, 50], [2610, 79], [2718, 64]], "atoms_Å": "B 0.000 0.000 0.000; H 0.264 -0.960 -0.653; H 0.768 0.890 0.178; S -1.620 0.030 0.701; H -1.554 1.211 1.340"}}, {"species": "H2", "name": "hydrogen", "formula": "H2", "smiles": "[H][H]", "spin": "singlet"}], "run_times": ["search over shapes, conformers and spins, with the learned potential OrbMol-v2, 4 runs (2 to 5 atoms): 10 to 17 s each on 4 vCPUs (AMD EPYC, Intel Xeon).", "PBE0-D3(BJ) relaxations and vibrations, in the DFT code, 4 runs (2 to 5 atoms): 3 to 35 s each on 4 vCPUs (AMD EPYC).", "single points in four functionals, with PBE0's charges and bond orders, in the DFT code, 5 runs (2 to 7 atoms): 10 to 27 s each on 4 vCPUs (AMD EPYC).", "CCSD(T) in a triple-zeta basis, and MP2 in a quadruple-zeta one, in the DFT code, 5 runs (2 to 7 atoms): 3 to 17 s each on 4 vCPUs (AMD EPYC).", "search for the saddle point, with the learned potential OrbMol-v2 (7 atoms): 66 s on 4 vCPUs (AMD EPYC).", "PBE0-D3(BJ) saddle search and vibrations, in the DFT code (7 atoms): 75 s on 4 vCPUs (AMD EPYC)."]}